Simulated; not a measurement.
{"formula": "Na2(SH)Br", "space_group": "P2_1/m", "property": "band gap", "method": {"name": "HSE06, without phonons or spin–orbit coupling, but for the values that name the coupling", "program": "dft", "known_error": "In our tests on crystals other than halides to which it gave 4 to 6 eV, HSE06 missed 14 measured band gaps by 0.4 eV on average, nearly always too narrow, and 28 edges of absorption by as much, either way."}, "notes": ["Coordinates of k are in the reciprocal axes of the conventional cell."], "structure": {"cell": {"a": 5.958, "b": 4.324, "c": 8.11, "beta": 96.34}, "sites": [["Na", "2e", 0.2146, 0.25, 0.3639], ["Na", "2e", 0.2643, 0.25, 0.8943], ["H", "2e", 0.6212, 0.25, 0.7403], ["S", "2e", 0.7697, 0.25, 0.8779], ["Br", "2e", 0.7278, 0.25, 0.3748]], "relaxed_in": "r²SCAN", "starting_structure": "a calculated one from the Alexandria database"}, "values": {"band_gap_eV": 4.49, "gap_type": "indirect, but nearly direct", "valence_top_at": "zone-boundary point k = (0, 0, 0.5)", "conduction_bottom_at": "Γ", "least_direct_gap_eV": 4.51, "least_direct_gap_at": "Γ", "band_gap_with_spin_orbit_eV": 4.49}, "ground_state": {"method": "r²SCAN", "program": "dft", "energy_above_hull_meV_per_atom": 5, "band_gap_eV": 4.02, "magnetic_order": "none"}, "notes_on_the_results": {"notes": ["Spin–orbit coupling doesn't change the gap in r²SCAN on this structure, and so is taken not to change HSE06's."]}, "run_times": {"this_property": ["HSE06 single point with band energies (10 atoms, 32 k-points, bands at 3 k-points): 10 s on 16 vCPUs (Intel Xeon).", "r²SCAN+SOC single point with band energies (10 atoms, 48 k-points, with a search for the band edges over many further k-points): 9 s on 16 vCPUs (Intel Xeon).", "Together these used 5.1 vCPU-minutes.", "Of these, the runs added for a study of the band edges with spin–orbit coupling (methods run: r²SCAN+SOC) used 2.4 vCPU-minutes.", "A calculation may also rest on runs that weren't added for it."]}}